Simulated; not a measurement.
{"material": "amorphous Ge₂₁Te₅₀Se₂₉", "nominal_atomic_percent": {"Ge": 21.0, "Se": 29.0, "Te": 50.0}, "how_its_cells_were_made": "A learned potential (a NEP) cooled 6 melts of about 100 atoms (starting temperature 1200 K) at 0.7 K/ps, under 0.3 GPa, and another, PET-MAD, annealed them. VASP, in r²SCAN+rVV10 without spin, then relaxed each glass's atoms and volume at 0 K. The melts were cooled under a load, which was chosen to bring six trial glasses near their measured densities. So fast a quench leaves more disorder than a real glass has, and the composition may really crystallise or unmix.", "cell": "Number 4 of 6. One cell's values scatter about the glass's.", "atoms_in_the_cell": {"Ge": 21, "Se": 29, "Te": 50}, "structure": {"method": "A learned potential's quench, last relaxed in r²SCAN+rVV10 by our DFT code.", "cubic_cell_side_angstrom": 14.983, "positions_angstrom": {"Ge": [[3.75, 13.17, 4.22], [1.3, 14.61, 1.98], [3.32, 3.37, 13.37], [9.89, 12.09, 7.2], [5.94, 5.47, 11.98], [7.02, 14.98, 4.78], [3.62, 14.96, 14.91], [13.4, 10.33, 3.95], [10.17, 3.25, 10.84], [0.96, 7.82, 3.05], [7.84, 4.55, 3.67], [13.13, 14.59, 0.27], [14.16, 4.62, 2.99], [11.25, 11.88, 1.56], [4.54, 9.42, 4.23], [10.43, 14.84, 9.44], [11.11, 12.98, 3.78], [2.03, 5.1, 0.89], [5.38, 12.55, 2.48], [12.79, 1.17, 11.95], [11.31, 1.72, 2.43]], "Se": [[11.62, 13.6, 7.8], [8.05, 2.34, 11.52], [3.89, 1.11, 12.85], [11.22, 14.4, 11.63], [1.42, 13.4, 3.97], [7.29, 12.69, 3.8], [1.95, 13.28, 0.09], [13.14, 4.33, 0.87], [10.87, 0.22, 0.44], [14.16, 2.03, 10.23], [2.99, 1.3, 1.78], [4.57, 14.91, 5.54], [13.96, 6.83, 3.88], [14.18, 0.69, 2.11], [13.26, 12.24, 0.32], [3.98, 4.31, 11.28], [11.71, 3.13, 12.68], [7.73, 13.08, 7.39], [10.76, 2.14, 8.82], [1.52, 4.15, 3.01], [3.75, 11.2, 5.61], [6.89, 6.09, 9.96], [1.39, 7.37, 0.75], [9.98, 11.27, 4.99], [14.42, 0.34, 13.41], [11.68, 9.65, 2.36], [9.3, 12.25, 0.18], [13.39, 12.68, 4.38], [0.63, 10.16, 3.04]], "Te": [[11.87, 5.76, 8.13], [12.51, 8.72, 10.12], [5.39, 9.21, 7.8], [6.05, 13.95, 0.29], [7.77, 9.64, 10.02], [4.53, 6.79, 8.94], [0.54, 5.45, 9.55], [8.14, 10.03, 14.64], [10.51, 6.87, 14.33], [3.57, 12.84, 11.38], [4.56, 4.49, 0.39], [1.13, 10.08, 13.47], [9.97, 9.71, 8.26], [3.18, 7.2, 4.31], [0.4, 14.79, 7.09], [1.56, 7.25, 7.69], [9.05, 3.92, 5.88], [0.18, 11.81, 11.49], [4.92, 9.26, 11.56], [6.69, 8.46, 5.45], [4.82, 10.12, 1.75], [1.73, 2.04, 6.2], [5.43, 3.54, 3.89], [4.22, 13.67, 8.82], [6.4, 2.65, 8.02], [6.49, 1.33, 2.24], [5.0, 4.54, 6.61], [12.5, 11.04, 11.56], [8.0, 14.01, 9.75], [10.28, 0.29, 4.48], [12.88, 8.23, 14.34], [12.92, 3.16, 4.68], [13.84, 6.87, 11.98], [10.38, 5.83, 10.46], [9.49, 9.36, 12.31], [8.17, 6.89, 2.73], [13.1, 9.25, 6.36], [14.92, 11.17, 7.21], [1.19, 9.63, 9.17], [8.97, 3.1, 1.72], [10.9, 5.55, 1.84], [7.59, 4.03, 13.36], [0.84, 3.84, 13.95], [4.29, 1.44, 9.33], [14.7, 3.81, 6.77], [0.78, 0.1, 9.77], [5.64, 11.7, 12.88], [5.2, 7.37, 13.63], [10.09, 6.48, 6.15], [1.52, 7.77, 12.0]]}}, "density": {"method": "The volume that VASP's r²SCAN+rVV10 gave after the learned potential's quench.", "known_error": "It was about 4% under the measured density in 32 chalcogenide glasses and films.", "g_per_cm3": 5.03}, "thermal_conductivity": {"method": "Calculated by the harmonic theory of Allen and Feldman, in r²SCAN+rVV10 without spin, by our plane-wave PAW DFT code. That relaxed the cell's atoms again at its volume, to 0.003 eV/Å, and found its force constants by perturbation theory, at 300 eV and Γ. They were interpolated to 4×4×4 wavevectors, with the long-ranged forces of the Born charges. A mode's diffusivity sums its couplings to the others by the heat flux, and we gave that sum's delta function a Gaussian's standard deviation of 0.31 meV, which is four spacings of the lower half of the modes. The modes have Bose–Einstein statistics, and the structure is frozen at every temperature. Anharmonicity, the long free paths of sound waves, any electrons' heat and a film's interfaces are left out.", "known_error": "It usually reads low, and it failed its check on changes. For about 35 chalcogenide glasses and films at room temperature, it gave a median of about 0.75 of the measured value, and 0.6 to 1.15 for eight in ten. Most bulk selenides read about 0.7, as did Ge₂Sb₂Te₅, the best-measured film, while one laboratory's films and two Te-rich glasses mostly read high. It followed the changes among bulk Ge–Ga–Se glasses, but among like tellurides it did worse than assuming none. Other temperatures are unchecked, and many such glasses soften or crystallise below 600 K.", "at_300_k_w_per_m_k": 0.134, "along_x_y_and_z_at_300_k_w_per_m_k": [0.134, 0.131, 0.138], "by_temperature_w_per_m_k": {"100 K": 0.125, "150 K": 0.13, "200 K": 0.133, "250 K": 0.134, "300 K": 0.134, "400 K": 0.135, "500 K": 0.135, "600 K": 0.135}}, "dielectric_response": {"method": "Perturbation theory in r²SCAN+rVV10 by our DFT code, on one shifted k-point, with the ions' part from the harmonic modes at Γ. One soft mode can dominate that part in a cell.", "known_error": "These weren't checked against measurements, and defect levels in a quenched cell's gap can inflate them. In 99 chalcogenide cells the electronic constant was a median 6% above that of a method in VASP, and the static one 9%. In this cell, the program warned that the k-points may be too few for this response.", "electronic_dielectric_constant": 11.6, "static_dielectric_constant": 20.5, "mean_born_charges_e": {"Ge": 2.4, "Se": -1.61, "Te": -0.08}}, "run_times": ["r²SCAN+rVV10 relaxation, perturbation theory with a field and Allen–Feldman sums in our DFT code (100 atoms): 2,323 s on 16 vCPUs (AMD EPYC)."]}